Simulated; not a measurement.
{"material": "amorphous Si₀.₇Al₀.₃O₁.₈₅ on monolayer MoS₂", "family": "amorphous insulators on monolayer channels", "design": {"channel": "MoS2", "host": "Si", "guest": "Al", "share": 0.3, "nitrogen": 0}, "what": "one cell of amorphous Si₀.₇Al₀.₃O₁.₈₅", "formula": "Al12O74Si28", "method": "Quenched from the melt with the learned potential PET-MAD, which also gave the vibrations, and relaxed with its cell in r²SCAN (our DFT code). The gap with vibrations is from one snapshot, so its difference from the gap at rest is noisy. A gap is at Γ. It passes over one filled level for every 20 anions, and up to as many empty ones that are spread over fewer than ten atoms. The optical permittivity is from r²SCAN in VASP.", "check_against_measurements": {"summary": "This method failed its check, against 20 barriers for holes by photoemission on MoS₂ and WS₂ of one or more layers. A change of insulator was 1.31 eV off (root mean square), where 0.5 was allowed and predicting no change gives 1.28. The values were 1.0 eV off, and the worst, one each of TiO₂ and ZnO, 2.5 eV. Three changes of channel on silica were 0.95 eV off, against 0.57. Six conduction edges by internal photoemission were from 0.4 eV too low to 1.4 eV too high. These figures are from before hydrogen was tethered to the anions in the melt. The channel's gap, which the barrier for electrons subtracts, is unchecked, as are the density, the permittivity and the bonds.", "properties": {}}, "caveats": ["By our own rule, a cell is partly crystallised if its cations' strongest Bragg peak is over half a perfect crystal's. Glassy ones have 0.15 to 0.4 of it, and some lie between.", "The hybrid's gaps of these glasses can miss those of real films by about 2 eV either way. Silica's is 9.9 eV against a measured 8.9 (Afanas'ev and Stesmans, 2000)."], "quench_ps": 13.8, "partly_crystallised": false, "density_g_cm3": 2.23, "optical_permittivity_zz": 2.154, "gap_ev": {"r2scan": 5.382, "hse06": 6.483, "dielectric_dependent_pbe0": 9.473, "dielectric_dependent_pbe0_with_vibrations": 8.925}, "cations": {"Al": {"anions_around": 4.0, "median_bond_angstrom": 1.731}, "Si": {"anions_around": 4.0, "median_bond_angstrom": 1.62}}, "largest_force_left_ev_angstrom": 0.031, "structure_from_learned_potential": {"lattice_angstrom": [[11.983, 0.0, 0.0], [0.0, 11.983, 0.0], [0.0, 0.0, 11.983]], "sites_fractional": [["O", 0.996, 0.5746, 0.1493], ["O", 0.8627, 0.7694, 0.1308], ["O", 0.7018, 0.4779, 0.8137], ["Si", 0.4677, 0.8765, 0.1265], ["Al", 0.7215, 0.296, 0.5489], ["O", 0.8462, 0.6217, 0.7218], ["O", 0.6426, 0.3438, 0.4296], ["Si", 0.2154, 0.0058, 0.8844], ["Si", 0.2939, 0.739, 0.2763], ["O", 0.1732, 0.1903, 0.3911], ["Al", 0.933, 0.6642, 0.8453], ["O", 0.299, 0.0487, 0.982], ["O", 0.8789, 0.0007, 0.8316], ["Al", 0.6671, 0.8992, 0.2754], ["Si", 0.5949, 0.1652, 0.7191], ["Al", 0.1737, 0.2604, 0.5275], ["Si", 0.1818, 0.7457, 0.8508], ["O", 0.7773, 0.844, 0.6907], ["Si", 0.2773, 0.6245, 0.6721], ["O", 0.3027, 0.2568, 0.8302], ["O", 0.3793, 0.6427, 0.5872], ["O", 0.8582, 0.0595, 0.604], ["Si", 0.6686, 0.2775, 0.3097], ["Si", 0.139, 0.3299, 0.1458], ["O", 0.8946, 0.3829, 0.067], ["O", 0.7015, 0.9265, 0.9287], ["O", 0.1637, 0.5974, 0.6046], ["Al", 0.6317, 0.3645, 0.8772], ["O", 0.283, 0.5047, 0.4458], ["Si", 0.724, 0.535, 0.7001], ["O", 0.5171, 0.0478, 0.9196], ["O", 0.081, 0.5738, 0.4001], ["O", 0.7799, 0.5692, 0.1279], ["O", 0.6642, 0.3722, 0.0138], ["O", 0.2682, 0.0491, 0.7674], ["Si", 0.5014, 0.0997, 0.2637], ["Si", 0.4233, 0.0947, 0.0057], ["O", 0.3252, 0.4375, 0.9638], ["O", 0.5649, 0.2175, 0.2442], ["O", 0.9228, 0.1932, 0.9476], ["O", 0.7119, 0.7981, 0.3641], ["O", 0.6668, 0.6489, 0.6479], ["O", 0.5803, 0.0076, 0.3165], ["Si", 0.7826, 0.7228, 0.6402], ["O", 0.8608, 0.2791, 0.58], ["O", 0.4256, 0.2286, 0.0062], ["O", 0.0586, 0.7243, 0.8088], ["O", 0.6361, 0.1925, 0.5969], ["O", 0.9804, 0.1746, 0.7426], ["O", 0.0889, 0.0544, 0.8966], ["Si", 0.8742, 0.6441, 0.1807], ["Si", 0.9726, 0.1081, 0.8584], ["O", 0.1998, 0.8218, 0.3269], ["O", 0.8053, 0.9645, 0.2364], ["Si", 0.8347, 0.9028, 0.9292], ["O", 0.7055, 0.4461, 0.5959], ["O", 0.962, 0.1296, 0.3327], ["O", 0.189, 0.0279, 0.2301], ["O", 0.3764, 0.6914, 0.372], ["Al", 0.2538, 0.1527, 0.2652], ["Si", 0.3867, 0.5902, 0.4611], ["O", 0.0405, 0.2354, 0.1315], ["Al", 0.1178, 0.5558, 0.2615], ["O", 0.8874, 0.6682, 0.3117], ["O", 0.8978, 0.9525, 0.038], ["O", 0.4621, 0.0327, 0.13], ["O", 0.2268, 0.6405, 0.215], ["O", 0.593, 0.8515, 0.1599], ["O", 0.2963, 0.5268, 0.7647], ["O", 0.2729, 0.7407, 0.7474], ["O", 0.4384, 0.8487, 0.0005], ["O", 0.2251, 0.6463, 0.9358], ["Si", 0.0619, 0.1096, 0.4133], ["Si", 0.155, 0.5155, 0.4944], ["Si", 0.9921, 0.483, 0.0384], ["Si", 0.5932, 0.9578, 0.8544], ["O", 0.2484, 0.2554, 0.1623], ["O", 0.9545, 0.5506, 0.9321], ["Al", 0.45, 0.7669, 0.8846], ["Si", 0.7857, 0.6926, 0.3986], ["O", 0.7453, 0.1793, 0.3602], ["Al", 0.7897, 0.9847, 0.7023], ["O", 0.8284, 0.1785, 0.1424], ["Al", 0.8351, 0.1128, 0.2708], ["O", 0.0171, 0.8959, 0.2238], ["O", 0.8407, 0.7199, 0.5209], ["O", 0.5317, 0.8516, 0.8027], ["Al", 0.6328, 0.4888, 0.4635], ["Si", 0.3228, 0.5553, 0.8956], ["O", 0.124, 0.4127, 0.2484], ["Si", 0.9206, 0.2422, 0.0735], ["O", 0.0914, 0.9794, 0.4189], ["O", 0.384, 0.1227, 0.3172], ["O", 0.3725, 0.8233, 0.2024], ["O", 0.4906, 0.3723, 0.8462], ["O", 0.4378, 0.6272, 0.8992], ["O", 0.1212, 0.391, 0.5323], ["O", 0.2048, 0.8713, 0.898], ["Si", 0.3264, 0.1687, 0.7293], ["O", 0.8607, 0.7784, 0.898], ["O", 0.6493, 0.0304, 0.7455], ["O", 0.4609, 0.1481, 0.7206], ["Si", 0.9288, 0.1724, 0.6172], ["Si", 0.3871, 0.3254, 0.9131], ["Al", 0.7461, 0.429, 0.1108], ["O", 0.7187, 0.5794, 0.4014], ["O", 0.0454, 0.1641, 0.5409], ["O", 0.1079, 0.4144, 0.0369], ["Si", 0.9002, 0.8946, 0.1614], ["O", 0.4984, 0.5226, 0.4524], ["O", 0.6603, 0.2367, 0.8092], ["O", 0.2733, 0.2101, 0.615], ["O", 0.726, 0.373, 0.24], ["Si", 0.1285, 0.9296, 0.2961]]}, "structure_after_r2scan": {"lattice_angstrom": [[11.99, -0.159, -0.444], [-0.159, 11.666, -0.048], [-0.444, -0.048, 12.233]], "sites_fractional": [["O", 0.992, 0.5838, 0.1555], ["O", 0.8523, 0.7698, 0.1259], ["O", 0.689, 0.4907, 0.8094], ["Si", 0.4608, 0.8657, 0.1212], ["Al", 0.7129, 0.2897, 0.5492], ["O", 0.8435, 0.6199, 0.7184], ["O", 0.6434, 0.3389, 0.4229], ["Si", 0.2126, 0.0061, 0.8777], ["Si", 0.2989, 0.7409, 0.2858], ["O", 0.175, 0.1961, 0.4007], ["Al", 0.9395, 0.6621, 0.8409], ["O", 0.3055, 0.0465, 0.9727], ["O", 0.8813, 0.0084, 0.83], ["Al", 0.6689, 0.8977, 0.2644], ["Si", 0.5897, 0.1607, 0.7104], ["Al", 0.1692, 0.2685, 0.5329], ["Si", 0.1851, 0.7392, 0.8531], ["O", 0.7766, 0.8437, 0.686], ["Si", 0.2888, 0.6281, 0.6815], ["O", 0.3049, 0.2439, 0.8329], ["O", 0.3897, 0.6451, 0.6032], ["O", 0.8539, 0.0563, 0.6045], ["Si", 0.6664, 0.2756, 0.3041], ["Si", 0.1392, 0.3369, 0.1583], ["O", 0.8989, 0.3857, 0.0696], ["O", 0.7137, 0.9226, 0.9255], ["O", 0.1728, 0.6153, 0.6072], ["Al", 0.6301, 0.3683, 0.869], ["O", 0.2793, 0.5099, 0.4588], ["Si", 0.7177, 0.536, 0.6962], ["O", 0.5288, 0.0449, 0.9298], ["O", 0.0789, 0.5852, 0.4054], ["O", 0.7744, 0.5642, 0.1221], ["O", 0.6753, 0.3573, 0.0011], ["O", 0.2613, 0.0385, 0.7609], ["Si", 0.497, 0.0912, 0.2622], ["Si", 0.4317, 0.0894, 0.0057], ["O", 0.3262, 0.4286, 0.9651], ["O", 0.5556, 0.2147, 0.241], ["O", 0.9274, 0.204, 0.9386], ["O", 0.7156, 0.7998, 0.3571], ["O", 0.665, 0.6476, 0.631], ["O", 0.581, 0.9994, 0.3118], ["Si", 0.7834, 0.7223, 0.6313], ["O", 0.8549, 0.2783, 0.5724], ["O", 0.4346, 0.2269, 0.0114], ["O", 0.0674, 0.703, 0.795], ["O", 0.6263, 0.1798, 0.5892], ["O", 0.9828, 0.1847, 0.7369], ["O", 0.0943, 0.0676, 0.8919], ["Si", 0.8674, 0.6448, 0.1801], ["Si", 0.977, 0.1202, 0.8518], ["O", 0.2128, 0.832, 0.33], ["O", 0.8046, 0.9661, 0.2242], ["Si", 0.8474, 0.9076, 0.9264], ["O", 0.6991, 0.4393, 0.5972], ["O", 0.9644, 0.1335, 0.3245], ["O", 0.1773, 0.038, 0.2371], ["O", 0.3799, 0.698, 0.389], ["Al", 0.2551, 0.1597, 0.2791], ["Si", 0.3891, 0.5942, 0.4766], ["O", 0.0476, 0.2332, 0.1251], ["Al", 0.1104, 0.5598, 0.272], ["O", 0.8803, 0.6657, 0.3101], ["O", 0.91, 0.957, 0.0396], ["O", 0.4578, 0.0257, 0.1299], ["O", 0.2241, 0.638, 0.2291], ["O", 0.5897, 0.8443, 0.1493], ["O", 0.2956, 0.5242, 0.7687], ["O", 0.2933, 0.7439, 0.7686], ["O", 0.417, 0.8419, 0.9976], ["O", 0.2316, 0.6409, 0.9382], ["Si", 0.0616, 0.1121, 0.4125], ["Si", 0.1537, 0.527, 0.5014], ["Si", 0.9937, 0.4913, 0.0459], ["Si", 0.5981, 0.9569, 0.8589], ["O", 0.253, 0.2713, 0.1855], ["O", 0.9561, 0.5551, 0.9371], ["Al", 0.4345, 0.7649, 0.8787], ["Si", 0.7845, 0.6907, 0.3946], ["O", 0.7471, 0.1748, 0.3445], ["Al", 0.7846, 0.9877, 0.702], ["O", 0.8319, 0.1792, 0.1283], ["Al", 0.8359, 0.1183, 0.2569], ["O", 0.0152, 0.8858, 0.2296], ["O", 0.8422, 0.7191, 0.5187], ["O", 0.5266, 0.8492, 0.8114], ["Al", 0.6293, 0.4862, 0.4636], ["Si", 0.3275, 0.5494, 0.9005], ["O", 0.109, 0.4124, 0.2608], ["Si", 0.9252, 0.2432, 0.0658], ["O", 0.0918, 0.9793, 0.4202], ["O", 0.3857, 0.1111, 0.3195], ["O", 0.3774, 0.8134, 0.2051], ["O", 0.4866, 0.3713, 0.849], ["O", 0.4437, 0.6223, 0.909], ["O", 0.116, 0.4009, 0.5399], ["O", 0.1879, 0.8706, 0.8951], ["Si", 0.3239, 0.1608, 0.7293], ["O", 0.8836, 0.7854, 0.8913], ["O", 0.6475, 0.0294, 0.7497], ["O", 0.4571, 0.1389, 0.7193], ["Si", 0.9274, 0.1731, 0.6114], ["Si", 0.3907, 0.3193, 0.9166], ["Al", 0.7479, 0.4188, 0.107], ["O", 0.7118, 0.576, 0.3984], ["O", 0.0396, 0.1667, 0.5369], ["O", 0.1123, 0.4287, 0.0543], ["Si", 0.8995, 0.8963, 0.1584], ["O", 0.4947, 0.5186, 0.4664], ["O", 0.659, 0.2478, 0.7902], ["O", 0.2695, 0.2128, 0.6193], ["O", 0.7208, 0.3713, 0.2339], ["Si", 0.1283, 0.9318, 0.3007]]}, "run_times": ["r²SCAN and HSE06 on the channel in our DFT code, 2 runs (3 to 12 atoms): 8 to 30 s each on 16 vCPUs (AMD EPYC, Intel Xeon).", "melt, quench and vibrations of the glass with PET-MAD, 6 runs (114 atoms): 998 to 3,211 s each on 4 vCPUs (AMD EPYC, Intel Xeon).", "r²SCAN relaxation of the glass in our DFT code, 6 runs (114 atoms): 89 to 119 s each on 16 vCPUs (AMD EPYC).", "levels of the glass in our DFT code, once with HSE06 and twice with dielectric-dependent PBE0, 6 runs (114 atoms): 182 to 553 s each on 16 vCPUs (AMD EPYC).", "melt and quench of the film with PET-MAD, 16 runs (143 atoms): 2,276 to 3,042 s each on 4 vCPUs (AMD EPYC).", "relaxation of the sheet on the film with PET-MAD and D3, 16 runs (179 atoms): 385 to 2,686 s each on 4 vCPUs (AMD EPYC).", "r²SCAN+rVV10 relaxation of the stack in our DFT code, 16 runs (179 atoms): 62 to 176 s each on 16 vCPUs (AMD EPYC, Intel Xeon)."]}